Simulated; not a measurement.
{"formula": "CaLa8Ru4", "space_group": "C2/m", "property": "Bader charges", "method": {"name": "r²SCAN, with Bader's analysis of the density", "program": "our DFT code", "known_error": "In our tests on over 100 crystals, our DFT code's and VASP's mean charges of an element differed by 0.01 e in the median, and by about 0.3 e at most, in perchlorates, where our DFT code's match a calculation with all the electrons."}, "notes": ["Sites are numbered by element in the order of the structure's list, and are given only where an element's atoms differ by 0.05 e or more.", "A Bader charge is not an oxidation state: in a salt it's usually smaller, and in an alloy it also counts how the atoms share the space.", "Our own script averages the atoms' charges, and gives any maximum of the density on a bond between two like atoms of a non-metal or metalloid to those atoms.", "Electrons between the atoms, as in an electride, count as an atom's unless the density has a maximum there."], "structure": {"cell": {"a": 19.313, "b": 4.293, "c": 13.851, "beta": 132.89}, "sites": [["Ca", "2a", 0, 0, 0], ["La", "4i", 0.041, 0, 0.6989], ["La", "4i", 0.3054, 0, 0.9541], ["La", "4i", 0.3238, 0, 0.3825], ["La", "4i", 0.37, 0, 0.6874], ["Ru", "4i", 0.1726, 0, 0.4664], ["Ru", "4i", 0.3354, 0, 0.1912]], "relaxed_in": "r²SCAN", "starting_structure": "a calculated one from the Alexandria database"}, "values": {"mean_charges_e": {"Ca": 0.25, "La": 0.87, "Ru": -1.8}, "charges_of_unlike_sites_e": {"La1": 0.95, "La2": 0.89, "La3": 1.06, "La4": 0.58, "Ru1": -1.67, "Ru2": -1.93}, "mean_basin_volumes_Å3": {"Ca": 37.8, "La": 31.8, "Ru": 32.0}}, "ground_state": {"method": "r²SCAN", "program": "our DFT code", "energy_above_hull_meV_per_atom": 67, "magnetic_order": "none"}, "run_times": {"this_property": ["Our DFT code, r²SCAN single point with Bader charges (13 atoms, 240 k-points): 28 s on 16 vCPUs (AMD EPYC)."]}}